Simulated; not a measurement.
{"material": "amorphous Ta₀.₆Zr₀.₄O₂.₃ on 4H-SiC", "family": "amorphous insulators on GaN and silicon carbide", "design": {"channel": "4H-SiC", "host": "Ta", "guest": "Zr", "share": 0.4, "nitrogen": 0}, "what": "one periodic stack of amorphous Ta₀.₆Zr₀.₄O₂.₃ and 4H-SiC(0001), with two interfaces", "formula": "Ta18Zr12C120H24O81Si120", "method": "Quenched from the melt with the learned potential PET-MAD, and partly relaxed in r²SCAN with the channel's inner planes held. The barriers use this stack's line-up, HSE06 edges for the channel, and dielectric-dependent PBE0 edges for the vibrating glass. The channel is two mirrored halves, whose backs are capped with hydrogen and face each other across a gap.", "check_against_measurements": {"summary": "Barriers for holes were compared with 18 photoemission values from three groups, mostly of simple oxides on GaN. A change of insulator within one group's values was 0.63 eV off, against 1.03 eV for predicting no change, but among the metal oxides alone it was hardly better than predicting no change. Barriers for electrons failed the same check (1.6 eV off, no better than no change), and oxynitrides, the interface's own dipole and the other properties are unchecked.", "properties": {"barrier for holes": {"bar": "missed, with an error in a change of 0.63 eV, where 0.5 was allowed and predicting no change gives 1.03", "least_change_taken_as_resolved": "0.65 eV"}}, "failed": {"barrier for electrons": "an error in a change of 1.63 eV, against a bar of 0.50 and 1.60 for predicting no change"}}, "known_limit": "Against 12 measured cases on GaN and SiC, ten of this method's conduction edges were within about 0.8 eV, as often high as low. MgO's was about 3 eV too low, and that of an oxide of Al and Ti 1.5 eV too high. So a change in the barrier for electrons between insulators was no better than predicting none.", "caveats": ["By our own rule, a cell is partly crystallised if its cations' strongest Bragg peak is over half a perfect crystal's. Glassy ones have 0.15 to 0.4 of it, and some lie between.", "The hybrid's gaps of these glasses can miss those of real films by about 2 eV either way. Silica's is 9.9 eV against a measured 8.9 (Afanas'ev and Stesmans, 2000), and MgO's barriers on GaN are 2.3 eV for holes and 0.1 for electrons, against a measured 1.2 and 2.8 (Supardan and colleagues, 2019)."], "quench_ps": 13.8, "partly_crystallised": false, "strongest_bragg_peak_of_the_cations": 0.207, "barriers_ev": {"electrons": -0.107, "holes": 2.455}, "r2scan_gap_at_one_k_point_ev": 2.186, "largest_force_left_ev_angstrom": 0.08, "structure_from_learned_potential": {"lattice_angstrom": [[9.228, 5.328, 0.0], [-9.228, 5.328, 0.0], [0.0, 0.0, 45.339]], "sites_fractional": [["Si", 0.9972, 0.5007, 0.6059], ["Si", 0.1647, 0.8322, 0.6045], ["Si", 0.0017, 0.0038, 0.6049], ["Si", 0.1686, 0.3346, 0.6049], ["Si", 0.3315, 0.6637, 0.605], ["Si", 0.332, 0.1685, 0.6024], ["Si", 0.4994, 0.5031, 0.6034], ["Si", 0.6695, 0.8373, 0.6051], ["Si", 0.4992, 0.0022, 0.604], ["Si", 0.6593, 0.3293, 0.6061], ["Si", 0.8335, 0.6699, 0.6043], ["Si", 0.8319, 0.1669, 0.6036], ["C", 0.1655, 0.6659, 0.591], ["C", 0.3321, 0.9999, 0.5906], ["C", 0.1662, 0.1683, 0.5899], ["C", 0.3323, 0.5001, 0.5897], ["C", 0.5, 0.8344, 0.5919], ["C", 0.4996, 0.3353, 0.5903], ["C", 0.6675, 0.6702, 0.5907], ["C", 0.8342, 0.001, 0.5903], ["C", 0.6648, 0.1681, 0.5903], ["C", 0.8284, 0.4981, 0.5921], ["C", 0.0002, 0.8355, 0.5905], ["C", 0.0005, 0.3352, 0.5916], ["Si", 0.1663, 0.6662, 0.5493], ["Si", 0.3329, 0.9995, 0.5488], ["Si", 0.1663, 0.167, 0.5487], ["Si", 0.3327, 0.4998, 0.5488], ["Si", 0.5, 0.8334, 0.5494], ["Si", 0.5004, 0.3339, 0.5488], ["Si", 0.667, 0.6677, 0.549], ["Si", 0.8335, 0.9998, 0.5489], ["Si", 0.6663, 0.1672, 0.5489], ["Si", 0.8321, 0.4992, 0.5497], ["Si", 0.0, 0.8338, 0.5491], ["Si", 0.0005, 0.3341, 0.5495], ["C", 0.1667, 0.5, 0.5351], ["C", 0.3333, 0.8333, 0.5351], ["C", 0.1667, 1.0, 0.5351], ["C", 0.3333, 0.3333, 0.5351], ["C", 0.5, 0.6667, 0.5351], ["C", 0.5, 0.1667, 0.5351], ["C", 0.6667, 0.5, 0.5351], ["C", 0.8333, 0.8333, 0.5351], ["C", 0.6667, 1.0, 0.5351], ["C", 0.8333, 0.3333, 0.5351], ["C", 0.0, 0.6667, 0.5351], ["C", 0.0, 0.1667, 0.5351], ["Si", 0.1667, 0.5, 0.4934], ["Si", 0.3333, 0.8333, 0.4934], ["Si", 0.1667, 1.0, 0.4934], ["Si", 0.3333, 0.3333, 0.4934], ["Si", 0.5, 0.6667, 0.4934], ["Si", 0.5, 0.1667, 0.4934], ["Si", 0.6667, 0.5, 0.4934], ["Si", 0.8333, 0.8333, 0.4934], ["Si", 0.6667, 1.0, 0.4934], ["Si", 0.8333, 0.3333, 0.4934], ["Si", 0.0, 0.6667, 0.4934], ["Si", 0.0, 0.1667, 0.4934], ["C", 0.1667, 0.6667, 0.4794], ["C", 0.3333, 0.0, 0.4794], ["C", 0.1667, 0.1667, 0.4794], ["C", 0.3333, 0.5, 0.4794], ["C", 0.5, 0.8333, 0.4794], ["C", 0.5, 0.3333, 0.4794], ["C", 0.6667, 0.6667, 0.4794], ["C", 0.8333, 0.0, 0.4794], ["C", 0.6667, 0.1667, 0.4794], ["C", 0.8333, 0.5, 0.4794], ["C", 0.0, 0.8333, 0.4794], ["C", 0.0, 0.3333, 0.4794], ["Si", 0.1667, 0.6667, 0.4378], ["Si", 0.3333, 0.0, 0.4378], ["Si", 0.1667, 0.1667, 0.4378], ["Si", 0.3333, 0.5, 0.4378], ["Si", 0.5, 0.8333, 0.4378], ["Si", 0.5, 0.3333, 0.4378], ["Si", 0.6667, 0.6667, 0.4378], ["Si", 0.8333, 0.0, 0.4378], ["Si", 0.6667, 0.1667, 0.4378], ["Si", 0.8333, 0.5, 0.4378], ["Si", 0.0, 0.8333, 0.4378], ["Si", 0.0, 0.3333, 0.4378], ["C", 1.0, 0.5, 0.4241], ["C", 0.1667, 0.8333, 0.4241], ["C", 0.0, 0.0, 0.4241], ["C", 0.1667, 0.3333, 0.4241], ["C", 0.3333, 0.6667, 0.4241], ["C", 0.3333, 0.1667, 0.4241], ["C", 0.5, 0.5, 0.4241], ["C", 0.6667, 0.8333, 0.4241], ["C", 0.5, 1.0, 0.4241], ["C", 0.6667, 0.3333, 0.4241], ["C", 0.8333, 0.6667, 0.4241], ["C", 0.8333, 0.1667, 0.4241], ["Si", 1.0, 0.5, 0.3823], ["Si", 0.1667, 0.8333, 0.3823], ["Si", 0.0, 0.0, 0.3823], ["Si", 0.1667, 0.3333, 0.3823], ["Si", 0.3333, 0.6667, 0.3823], ["Si", 0.3333, 0.1667, 0.3823], ["Si", 0.5, 0.5, 0.3823], ["Si", 0.6667, 0.8333, 0.3823], ["Si", 0.5, 1.0, 0.3823], ["Si", 0.6667, 0.3333, 0.3823], ["Si", 0.8333, 0.6667, 0.3823], ["Si", 0.8333, 0.1667, 0.3823], ["C", 0.1667, 0.6667, 0.3684], ["C", 0.3333, 0.0, 0.3684], ["C", 0.1667, 0.1667, 0.3684], ["C", 0.3333, 0.5, 0.3684], ["C", 0.5, 0.8333, 0.3684], ["C", 0.5, 0.3333, 0.3684], ["C", 0.6667, 0.6667, 0.3684], ["C", 0.8333, 0.0, 0.3684], ["C", 0.6667, 0.1667, 0.3684], ["C", 0.8333, 0.5, 0.3684], ["C", 0.0, 0.8333, 0.3684], ["C", 0.0, 0.3333, 0.3684], ["H", 0.1667, 0.6667, 0.3448], ["H", 0.3333, 0.0, 0.3448], ["H", 0.1667, 0.1667, 0.3448], ["H", 0.3333, 0.5, 0.3448], ["H", 0.5, 0.8333, 0.3448], ["H", 0.5, 0.3333, 0.3448], ["H", 0.6667, 0.6667, 0.3448], ["H", 0.8333, 0.0, 0.3448], ["H", 0.6667, 0.1667, 0.3448], ["H", 0.8333, 0.5, 0.3448], ["H", 0.0, 0.8333, 0.3448], ["H", 0.0, 0.3333, 0.3448], ["Si", 0.0058, 0.5052, 0.0002], ["Si", 0.171, 0.8374, 0.9997], ["Si", 0.009, 0.0023, 0.9983], ["Si", 0.1687, 0.336, 0.9993], ["Si", 0.3372, 0.6717, 0.0002], ["Si", 0.3404, 0.172, 0.0006], ["Si", 0.5006, 0.5028, 1.0], ["Si", 0.672, 0.8384, 0.9997], ["Si", 0.5085, 0.0068, 1.0], ["Si", 0.6692, 0.339, 0.0026], ["Si", 0.8339, 0.6661, 0.9983], ["Si", 0.8382, 0.178, 0.9979], ["C", 0.1708, 0.6716, 0.0137], ["C", 0.3382, 0.0038, 0.0136], ["C", 0.1711, 0.1699, 0.0134], ["C", 0.3343, 0.5026, 0.0138], ["C", 0.505, 0.8381, 0.0139], ["C", 0.5019, 0.3387, 0.0151], ["C", 0.6693, 0.6692, 0.0132], ["C", 0.8406, 0.0078, 0.0112], ["C", 0.6727, 0.1722, 0.0146], ["C", 0.8386, 0.5049, 0.014], ["C", 0.001, 0.8334, 0.0131], ["C", 0.004, 0.3374, 0.0136], ["Si", 0.1673, 0.6676, 0.0554], ["Si", 0.3341, 0.0005, 0.0553], ["Si", 0.1672, 0.1671, 0.0552], ["Si", 0.3333, 0.5002, 0.0553], ["Si", 0.5008, 0.8341, 0.0554], ["Si", 0.4998, 0.3343, 0.056], ["Si", 0.6672, 0.6669, 0.0551], ["Si", 0.8349, 0.0019, 0.0544], ["Si", 0.6681, 0.1673, 0.0557], ["Si", 0.8346, 0.5014, 0.0555], ["Si", 0.9997, 0.8331, 0.0549], ["Si", 0.0004, 0.3336, 0.0552], ["C", 0.1667, 0.5, 0.0693], ["C", 0.3333, 0.8333, 0.0693], ["C", 0.1667, 1.0, 0.0693], ["C", 0.3333, 0.3333, 0.0693], ["C", 0.5, 0.6667, 0.0693], ["C", 0.5, 0.1667, 0.0693], ["C", 0.6667, 0.5, 0.0693], ["C", 0.8333, 0.8333, 0.0693], ["C", 0.6667, 1.0, 0.0693], ["C", 0.8333, 0.3333, 0.0693], ["C", 0.0, 0.6667, 0.0693], ["C", 0.0, 0.1667, 0.0693], ["Si", 0.1667, 0.5, 0.1111], ["Si", 0.3333, 0.8333, 0.1111], ["Si", 0.1667, 1.0, 0.1111], ["Si", 0.3333, 0.3333, 0.1111], ["Si", 0.5, 0.6667, 0.1111], ["Si", 0.5, 0.1667, 0.1111], ["Si", 0.6667, 0.5, 0.1111], ["Si", 0.8333, 0.8333, 0.1111], ["Si", 0.6667, 1.0, 0.1111], ["Si", 0.8333, 0.3333, 0.1111], ["Si", 0.0, 0.6667, 0.1111], ["Si", 0.0, 0.1667, 0.1111], ["C", 0.1667, 0.6667, 0.125], ["C", 0.3333, 0.0, 0.125], ["C", 0.1667, 0.1667, 0.125], ["C", 0.3333, 0.5, 0.125], ["C", 0.5, 0.8333, 0.125], ["C", 0.5, 0.3333, 0.125], ["C", 0.6667, 0.6667, 0.125], ["C", 0.8333, 0.0, 0.125], ["C", 0.6667, 0.1667, 0.125], ["C", 0.8333, 0.5, 0.125], ["C", 0.0, 0.8333, 0.125], ["C", 0.0, 0.3333, 0.125], ["Si", 0.1667, 0.6667, 0.1666], ["Si", 0.3333, 0.0, 0.1666], ["Si", 0.1667, 0.1667, 0.1666], ["Si", 0.3333, 0.5, 0.1666], ["Si", 0.5, 0.8333, 0.1666], ["Si", 0.5, 0.3333, 0.1666], ["Si", 0.6667, 0.6667, 0.1666], ["Si", 0.8333, 0.0, 0.1666], ["Si", 0.6667, 0.1667, 0.1666], ["Si", 0.8333, 0.5, 0.1666], ["Si", 0.0, 0.8333, 0.1666], ["Si", 0.0, 0.3333, 0.1666], ["C", 1.0, 0.5, 0.1804], ["C", 0.1667, 0.8333, 0.1804], ["C", 0.0, 0.0, 0.1804], ["C", 0.1667, 0.3333, 0.1804], ["C", 0.3333, 0.6667, 0.1804], ["C", 0.3333, 0.1667, 0.1804], ["C", 0.5, 0.5, 0.1804], ["C", 0.6667, 0.8333, 0.1804], ["C", 0.5, 1.0, 0.1804], ["C", 0.6667, 0.3333, 0.1804], ["C", 0.8333, 0.6667, 0.1804], ["C", 0.8333, 0.1667, 0.1804], ["Si", 1.0, 0.5, 0.2221], ["Si", 0.1667, 0.8333, 0.2221], ["Si", 0.0, 0.0, 0.2221], ["Si", 0.1667, 0.3333, 0.2221], ["Si", 0.3333, 0.6667, 0.2221], ["Si", 0.3333, 0.1667, 0.2221], ["Si", 0.5, 0.5, 0.2221], ["Si", 0.6667, 0.8333, 0.2221], ["Si", 0.5, 1.0, 0.2221], ["Si", 0.6667, 0.3333, 0.2221], ["Si", 0.8333, 0.6667, 0.2221], ["Si", 0.8333, 0.1667, 0.2221], ["C", 0.1667, 0.6667, 0.236], ["C", 0.3333, 0.0, 0.236], ["C", 0.1667, 0.1667, 0.236], ["C", 0.3333, 0.5, 0.236], ["C", 0.5, 0.8333, 0.236], ["C", 0.5, 0.3333, 0.236], ["C", 0.6667, 0.6667, 0.236], ["C", 0.8333, 0.0, 0.236], ["C", 0.6667, 0.1667, 0.236], ["C", 0.8333, 0.5, 0.236], ["C", 0.0, 0.8333, 0.236], ["C", 0.0, 0.3333, 0.236], ["H", 0.1667, 0.6667, 0.2596], ["H", 0.3333, 0.0, 0.2596], ["H", 0.1667, 0.1667, 0.2596], ["H", 0.3333, 0.5, 0.2596], ["H", 0.5, 0.8333, 0.2596], ["H", 0.5, 0.3333, 0.2596], ["H", 0.6667, 0.6667, 0.2596], ["H", 0.8333, 0.0, 0.2596], ["H", 0.6667, 0.1667, 0.2596], ["H", 0.8333, 0.5, 0.2596], ["H", 0.0, 0.8333, 0.2596], ["H", 0.0, 0.3333, 0.2596], ["O", 0.6202, 0.1023, 0.8971], ["Ta", 0.8566, 0.5423, 0.8432], ["O", 0.622, 0.2975, 0.6425], ["O", 0.1889, 0.1308, 0.9138], ["O", 0.6668, 0.8294, 0.9638], ["O", 0.3343, 0.9938, 0.739], ["O", 0.9806, 0.9849, 0.8241], ["O", 0.3335, 0.6457, 0.6406], ["O", 0.037, 0.9985, 0.9628], ["O", 0.7396, 0.8057, 0.7908], ["O", 0.2783, 0.5843, 0.8597], ["Ta", 0.1479, 0.6483, 0.8767], ["O", 0.9788, 0.239, 0.8328], ["Zr", 0.7012, 0.0297, 0.6714], ["O", 0.967, 0.8188, 0.9144], ["O", 0.3538, 0.8363, 0.8003], ["Ta", 0.419, 0.0149, 0.8238], ["O", 0.4025, 0.0918, 0.8652], ["O", 0.2488, 0.0161, 0.809], ["O", 0.8457, 0.1947, 0.6961], ["O", 0.487, 0.5018, 0.9633], ["O", 0.6374, 0.6503, 0.9072], ["Zr", 0.1358, 0.9201, 0.7194], ["O", 0.5123, 0.1036, 0.7826], ["O", 0.527, 0.6609, 0.6892], ["O", 0.0705, 0.6264, 0.8342], ["O", 0.5004, 0.5145, 0.6391], ["Ta", 0.539, 0.1065, 0.7377], ["O", 0.7734, 0.925, 0.6984], ["O", 0.3873, 0.3993, 0.8607], ["Ta", 0.3695, 0.5229, 0.6686], ["O", 0.3681, 0.0256, 0.9226], ["O", 0.5899, 0.686, 0.8462], ["O", 0.101, 0.5169, 0.907], ["O", 0.8052, 0.3458, 0.8411], ["O", 0.8169, 0.1554, 0.6388], ["O", 0.1371, 0.7319, 0.7061], ["O", 0.0671, 0.0853, 0.7107], ["O", 0.3554, 0.8538, 0.8536], ["O", 0.1859, 0.334, 0.6409], ["Ta", 0.6831, 0.275, 0.7994], ["O", 0.2741, 0.0514, 0.6857], ["O", 0.0221, 0.6611, 0.7767], ["O", 0.7951, 0.3973, 0.9197], ["O", 0.1548, 0.8209, 0.6405], ["Ta", 0.723, 0.4498, 0.7184], ["O", 0.0295, 0.8993, 0.7613], ["O", 0.6829, 0.8489, 0.6418], ["O", 0.862, 0.7189, 0.8298], ["O", 0.7606, 0.4889, 0.8018], ["Ta", 0.7699, 0.8356, 0.8309], ["Zr", 0.1668, 0.1629, 0.6704], ["O", 0.7631, 0.9692, 0.8568], ["Zr", 0.7391, 0.7424, 0.6753], ["Ta", 0.4937, 0.3095, 0.8664], ["O", 0.6711, 0.0445, 0.7426], ["Ta", 0.1867, 0.6653, 0.7921], ["O", 0.495, 0.3076, 0.9091], ["O", 0.9454, 0.7996, 0.6926], ["O", 0.6641, 0.3118, 0.7539], ["O", 0.8454, 0.2105, 0.9615], ["Zr", 0.8889, 0.1028, 0.7284], ["O", 0.5292, 0.0338, 0.6936], ["O", 0.9893, 0.5129, 0.6415], ["Ta", 0.1385, 0.9518, 0.9331], ["O", 0.3349, 0.1672, 0.6388], ["O", 0.2054, 0.8117, 0.8997], ["O", 0.2047, 0.5127, 0.6927], ["O", 0.695, 0.5355, 0.6864], ["O", 0.6272, 0.095, 0.8286], ["O", 0.7398, 0.5955, 0.7443], ["O", 0.0159, 0.0221, 0.6407], ["O", 0.5015, 0.0145, 0.6409], ["O", 0.6567, 0.342, 0.9673], ["Ta", 0.4416, 0.5948, 0.8754], ["O", 0.2023, 0.2503, 0.7941], ["O", 0.8421, 0.685, 0.6405], ["O", 0.0116, 0.5025, 0.9643], ["O", 0.9097, 0.4867, 0.709], ["O", 0.6798, 0.4789, 0.8663], ["Zr", 0.506, 0.6876, 0.9395], ["O", 0.0397, 0.3518, 0.7438], ["Ta", 0.1072, 0.5296, 0.7235], ["Zr", 0.5728, 0.194, 0.9368], ["O", 0.4653, 0.7796, 0.9001], ["O", 0.9441, 0.6089, 0.8815], ["O", 0.9238, 0.2363, 0.9001], ["O", 0.531, 0.0291, 0.9646], ["O", 0.1685, 0.3297, 0.9628], ["Zr", 0.3116, 0.3132, 0.9358], ["O", 0.3486, 0.6762, 0.9644], ["O", 0.5552, 0.2619, 0.7049], ["O", 0.24, 0.6476, 0.7524], ["O", 0.8215, 0.6502, 0.962], ["O", 0.5194, 0.2625, 0.8254], ["Zr", 0.812, 0.1704, 0.863], ["O", 0.1759, 0.4892, 0.8003], ["O", 0.172, 0.8454, 0.9637], ["O", 0.3588, 0.4966, 0.9125], ["O", 0.3334, 0.347, 0.6865], ["Ta", 0.425, 0.9441, 0.8919], ["Zr", 0.0112, 0.676, 0.6677], ["Ta", 0.0355, 0.2896, 0.7941], ["O", 0.3534, 0.1836, 0.9642], ["Ta", 0.4708, 0.1479, 0.6673], ["O", 0.9572, 0.1028, 0.7723], ["Zr", 0.7994, 0.6178, 0.9189], ["Ta", 0.1045, 0.0488, 0.793], ["O", 0.8536, 0.2847, 0.787], ["Zr", 0.8499, 0.6946, 0.7794], ["Ta", 0.9432, 0.3654, 0.9318]]}, "structure_after_r2scan": {"lattice_angstrom": [[9.228, 5.328, 0.0], [-9.228, 5.328, 0.0], [0.0, 0.0, 45.339]], "sites_fractional": [["Si", 0.996, 0.4973, 0.6056], ["Si", 0.1634, 0.8293, 0.6043], ["Si", 0.0002, 0.0009, 0.6047], ["Si", 0.1678, 0.3318, 0.6048], ["Si", 0.3299, 0.6604, 0.6052], ["Si", 0.3305, 0.1655, 0.6023], ["Si", 0.4987, 0.5007, 0.6036], ["Si", 0.6681, 0.834, 0.6047], ["Si", 0.4978, 0.9984, 0.6035], ["Si", 0.6574, 0.3255, 0.6059], ["Si", 0.832, 0.6666, 0.604], ["Si", 0.8305, 0.1637, 0.6038], ["C", 0.1646, 0.6634, 0.5911], ["C", 0.3309, 0.9973, 0.5905], ["C", 0.1651, 0.1657, 0.5899], ["C", 0.3317, 0.4978, 0.5899], ["C", 0.4983, 0.831, 0.5918], ["C", 0.4981, 0.333, 0.5905], ["C", 0.6664, 0.6672, 0.5906], ["C", 0.833, 0.9987, 0.5903], ["C", 0.6641, 0.1653, 0.5903], ["C", 0.8272, 0.4952, 0.5921], ["C", 0.999, 0.8329, 0.5906], ["C", 0.9994, 0.3322, 0.5918], ["Si", 0.1662, 0.6657, 0.5493], ["Si", 0.3326, 0.999, 0.5487], ["Si", 0.1662, 0.1666, 0.5487], ["Si", 0.3327, 0.4994, 0.5488], ["Si", 0.4997, 0.8327, 0.5493], ["Si", 0.5001, 0.3336, 0.5488], ["Si", 0.6668, 0.6672, 0.5489], ["Si", 0.8334, 0.9994, 0.5489], ["Si", 0.6662, 0.1668, 0.5489], ["Si", 0.8317, 0.4985, 0.5496], ["Si", 0.9998, 0.8335, 0.549], ["Si", 0.0003, 0.3335, 0.5495], ["C", 0.1667, 0.5, 0.5351], ["C", 0.3333, 0.8333, 0.5351], ["C", 0.1667, 1.0, 0.5351], ["C", 0.3333, 0.3333, 0.5351], ["C", 0.5, 0.6667, 0.5351], ["C", 0.5, 0.1667, 0.5351], ["C", 0.6667, 0.5, 0.5351], ["C", 0.8333, 0.8333, 0.5351], ["C", 0.6667, 1.0, 0.5351], ["C", 0.8333, 0.3333, 0.5351], ["C", 0.0, 0.6667, 0.5351], ["C", 0.0, 0.1667, 0.5351], ["Si", 0.1667, 0.5, 0.4934], ["Si", 0.3333, 0.8333, 0.4934], ["Si", 0.1667, 1.0, 0.4934], ["Si", 0.3333, 0.3333, 0.4934], ["Si", 0.5, 0.6667, 0.4934], ["Si", 0.5, 0.1667, 0.4934], ["Si", 0.6667, 0.5, 0.4934], ["Si", 0.8333, 0.8333, 0.4934], ["Si", 0.6667, 1.0, 0.4934], ["Si", 0.8333, 0.3333, 0.4934], ["Si", 0.0, 0.6667, 0.4934], ["Si", 0.0, 0.1667, 0.4934], ["C", 0.1667, 0.6667, 0.4794], ["C", 0.3333, 0.0, 0.4794], ["C", 0.1667, 0.1667, 0.4794], ["C", 0.3333, 0.5, 0.4794], ["C", 0.5, 0.8333, 0.4794], ["C", 0.5, 0.3333, 0.4794], ["C", 0.6667, 0.6667, 0.4794], ["C", 0.8333, 0.0, 0.4794], ["C", 0.6667, 0.1667, 0.4794], ["C", 0.8333, 0.5, 0.4794], ["C", 0.0, 0.8333, 0.4794], ["C", 0.0, 0.3333, 0.4794], ["Si", 0.1667, 0.6667, 0.4378], ["Si", 0.3333, 0.0, 0.4378], ["Si", 0.1667, 0.1667, 0.4378], ["Si", 0.3333, 0.5, 0.4378], ["Si", 0.5, 0.8333, 0.4378], ["Si", 0.5, 0.3333, 0.4378], ["Si", 0.6667, 0.6667, 0.4378], ["Si", 0.8333, 0.0, 0.4378], ["Si", 0.6667, 0.1667, 0.4378], ["Si", 0.8333, 0.5, 0.4378], ["Si", 0.0, 0.8333, 0.4378], ["Si", 0.0, 0.3333, 0.4378], ["C", 1.0, 0.5, 0.4241], ["C", 0.1667, 0.8333, 0.4241], ["C", 0.0, 0.0, 0.4241], ["C", 0.1667, 0.3333, 0.4241], ["C", 0.3333, 0.6667, 0.4241], ["C", 0.3333, 0.1667, 0.4241], ["C", 0.5, 0.5, 0.4241], ["C", 0.6667, 0.8333, 0.4241], ["C", 0.5, 1.0, 0.4241], ["C", 0.6667, 0.3333, 0.4241], ["C", 0.8333, 0.6667, 0.4241], ["C", 0.8333, 0.1667, 0.4241], ["Si", 1.0, 0.5, 0.3823], ["Si", 0.1667, 0.8333, 0.3823], ["Si", 0.0, 0.0, 0.3823], ["Si", 0.1667, 0.3333, 0.3823], ["Si", 0.3333, 0.6667, 0.3823], ["Si", 0.3333, 0.1667, 0.3823], ["Si", 0.5, 0.5, 0.3823], ["Si", 0.6667, 0.8333, 0.3823], ["Si", 0.5, 1.0, 0.3823], ["Si", 0.6667, 0.3333, 0.3823], ["Si", 0.8333, 0.6667, 0.3823], ["Si", 0.8333, 0.1667, 0.3823], ["C", 0.1667, 0.6667, 0.3684], ["C", 0.3333, 0.0, 0.3684], ["C", 0.1667, 0.1667, 0.3684], ["C", 0.3333, 0.5, 0.3684], ["C", 0.5, 0.8333, 0.3684], ["C", 0.5, 0.3333, 0.3684], ["C", 0.6667, 0.6667, 0.3684], ["C", 0.8333, 0.0, 0.3684], ["C", 0.6667, 0.1667, 0.3684], ["C", 0.8333, 0.5, 0.3684], ["C", 0.0, 0.8333, 0.3684], ["C", 0.0, 0.3333, 0.3684], ["H", 0.1667, 0.6667, 0.3448], ["H", 0.3333, 0.0, 0.3448], ["H", 0.1667, 0.1667, 0.3448], ["H", 0.3333, 0.5, 0.3448], ["H", 0.5, 0.8333, 0.3448], ["H", 0.5, 0.3333, 0.3448], ["H", 0.6667, 0.6667, 0.3448], ["H", 0.8333, 0.0, 0.3448], ["H", 0.6667, 0.1667, 0.3448], ["H", 0.8333, 0.5, 0.3448], ["H", 0.0, 0.8333, 0.3448], ["H", 0.0, 0.3333, 0.3448], ["Si", 0.0023, 0.5001, 0.999], ["Si", 0.1675, 0.8355, 0.0001], ["Si", 0.0029, 0.9997, 0.0001], ["Si", 0.1667, 0.3335, 0.9999], ["Si", 0.3365, 0.6692, 0.9996], ["Si", 0.3367, 0.1683, 0.0009], ["Si", 0.4988, 0.5007, 0.0002], ["Si", 0.6696, 0.8357, 0.0003], ["Si", 0.503, 0.0025, 0.0003], ["Si", 0.6657, 0.3345, 0.0019], ["Si", 0.8325, 0.6638, 0.999], ["Si", 0.8347, 0.1718, 0.9992], ["C", 0.1682, 0.6681, 0.0126], ["C", 0.3351, 0.0011, 0.0139], ["C", 0.1685, 0.1673, 0.0137], ["C", 0.3326, 0.5007, 0.0138], ["C", 0.5025, 0.8356, 0.0138], ["C", 0.4996, 0.3358, 0.0147], ["C", 0.6676, 0.6668, 0.0133], ["C", 0.8365, 0.004, 0.0124], ["C", 0.6687, 0.1683, 0.0144], ["C", 0.8359, 0.5007, 0.0135], ["C", 0.9984, 0.8315, 0.0137], ["C", 0.0017, 0.3346, 0.0136], ["Si", 0.1668, 0.6667, 0.055], ["Si", 0.3336, 0.0002, 0.0555], ["Si", 0.167, 0.1668, 0.0554], ["Si", 0.333, 0.5, 0.0554], ["Si", 0.5003, 0.8337, 0.0554], ["Si", 0.4994, 0.3338, 0.0559], ["Si", 0.6667, 0.6663, 0.0552], ["Si", 0.8339, 0.001, 0.055], ["Si", 0.6673, 0.1667, 0.0556], ["Si", 0.8342, 0.5004, 0.0553], ["Si", 0.9992, 0.8325, 0.0553], ["Si", 0.0001, 0.3335, 0.0553], ["C", 0.1667, 0.5, 0.0693], ["C", 0.3333, 0.8333, 0.0693], ["C", 0.1667, 1.0, 0.0693], ["C", 0.3333, 0.3333, 0.0693], ["C", 0.5, 0.6667, 0.0693], ["C", 0.5, 0.1667, 0.0693], ["C", 0.6667, 0.5, 0.0693], ["C", 0.8333, 0.8333, 0.0693], ["C", 0.6667, 1.0, 0.0693], ["C", 0.8333, 0.3333, 0.0693], ["C", 0.0, 0.6667, 0.0693], ["C", 0.0, 0.1667, 0.0693], ["Si", 0.1667, 0.5, 0.1111], ["Si", 0.3333, 0.8333, 0.1111], ["Si", 0.1667, 1.0, 0.1111], ["Si", 0.3333, 0.3333, 0.1111], ["Si", 0.5, 0.6667, 0.1111], ["Si", 0.5, 0.1667, 0.1111], ["Si", 0.6667, 0.5, 0.1111], ["Si", 0.8333, 0.8333, 0.1111], ["Si", 0.6667, 1.0, 0.1111], ["Si", 0.8333, 0.3333, 0.1111], ["Si", 0.0, 0.6667, 0.1111], ["Si", 0.0, 0.1667, 0.1111], ["C", 0.1667, 0.6667, 0.125], ["C", 0.3333, 0.0, 0.125], ["C", 0.1667, 0.1667, 0.125], ["C", 0.3333, 0.5, 0.125], ["C", 0.5, 0.8333, 0.125], ["C", 0.5, 0.3333, 0.125], ["C", 0.6667, 0.6667, 0.125], ["C", 0.8333, 0.0, 0.125], ["C", 0.6667, 0.1667, 0.125], ["C", 0.8333, 0.5, 0.125], ["C", 0.0, 0.8333, 0.125], ["C", 0.0, 0.3333, 0.125], ["Si", 0.1667, 0.6667, 0.1666], ["Si", 0.3333, 0.0, 0.1666], ["Si", 0.1667, 0.1667, 0.1666], ["Si", 0.3333, 0.5, 0.1666], ["Si", 0.5, 0.8333, 0.1666], ["Si", 0.5, 0.3333, 0.1666], ["Si", 0.6667, 0.6667, 0.1666], ["Si", 0.8333, 0.0, 0.1666], ["Si", 0.6667, 0.1667, 0.1666], ["Si", 0.8333, 0.5, 0.1666], ["Si", 0.0, 0.8333, 0.1666], ["Si", 0.0, 0.3333, 0.1666], ["C", 1.0, 0.5, 0.1804], ["C", 0.1667, 0.8333, 0.1804], ["C", 0.0, 0.0, 0.1804], ["C", 0.1667, 0.3333, 0.1804], ["C", 0.3333, 0.6667, 0.1804], ["C", 0.3333, 0.1667, 0.1804], ["C", 0.5, 0.5, 0.1804], ["C", 0.6667, 0.8333, 0.1804], ["C", 0.5, 1.0, 0.1804], ["C", 0.6667, 0.3333, 0.1804], ["C", 0.8333, 0.6667, 0.1804], ["C", 0.8333, 0.1667, 0.1804], ["Si", 1.0, 0.5, 0.2221], ["Si", 0.1667, 0.8333, 0.2221], ["Si", 0.0, 0.0, 0.2221], ["Si", 0.1667, 0.3333, 0.2221], ["Si", 0.3333, 0.6667, 0.2221], ["Si", 0.3333, 0.1667, 0.2221], ["Si", 0.5, 0.5, 0.2221], ["Si", 0.6667, 0.8333, 0.2221], ["Si", 0.5, 1.0, 0.2221], ["Si", 0.6667, 0.3333, 0.2221], ["Si", 0.8333, 0.6667, 0.2221], ["Si", 0.8333, 0.1667, 0.2221], ["C", 0.1667, 0.6667, 0.236], ["C", 0.3333, 0.0, 0.236], ["C", 0.1667, 0.1667, 0.236], ["C", 0.3333, 0.5, 0.236], ["C", 0.5, 0.8333, 0.236], ["C", 0.5, 0.3333, 0.236], ["C", 0.6667, 0.6667, 0.236], ["C", 0.8333, 0.0, 0.236], ["C", 0.6667, 0.1667, 0.236], ["C", 0.8333, 0.5, 0.236], ["C", 0.0, 0.8333, 0.236], ["C", 0.0, 0.3333, 0.236], ["H", 0.1667, 0.6667, 0.2596], ["H", 0.3333, 0.0, 0.2596], ["H", 0.1667, 0.1667, 0.2596], ["H", 0.3333, 0.5, 0.2596], ["H", 0.5, 0.8333, 0.2596], ["H", 0.5, 0.3333, 0.2596], ["H", 0.6667, 0.6667, 0.2596], ["H", 0.8333, 0.0, 0.2596], ["H", 0.6667, 0.1667, 0.2596], ["H", 0.8333, 0.5, 0.2596], ["H", 0.0, 0.8333, 0.2596], ["H", 0.0, 0.3333, 0.2596], ["O", 0.5966, 0.0809, 0.8991], ["Ta", 0.848, 0.523, 0.8433], ["O", 0.6171, 0.2888, 0.6424], ["O", 0.1744, 0.136, 0.9153], ["O", 0.6681, 0.8292, 0.9642], ["O", 0.3249, 0.9777, 0.739], ["O", 0.9781, 0.969, 0.8249], ["O", 0.3292, 0.64, 0.6409], ["O", 0.0182, 0.996, 0.964], ["O", 0.7359, 0.7899, 0.7902], ["O", 0.2796, 0.574, 0.858], ["Ta", 0.1385, 0.6158, 0.8769], ["O", 0.9694, 0.2228, 0.8329], ["Zr", 0.6955, 0.0192, 0.6705], ["O", 0.9795, 0.8146, 0.914], ["O", 0.346, 0.8129, 0.8023], ["Ta", 0.4049, 0.9957, 0.8237], ["O", 0.3906, 0.0765, 0.8649], ["O", 0.24, 0.9984, 0.8071], ["O", 0.8383, 0.1807, 0.6968], ["O", 0.4867, 0.499, 0.9634], ["O", 0.6486, 0.6406, 0.9089], ["Zr", 0.128, 0.9071, 0.7187], ["O", 0.5039, 0.0801, 0.783], ["O", 0.5205, 0.6501, 0.6896], ["O", 0.0577, 0.5976, 0.8335], ["O", 0.5015, 0.5133, 0.6395], ["Ta", 0.5295, 0.0877, 0.7373], ["O", 0.7657, 0.9114, 0.6979], ["O", 0.3805, 0.3864, 0.8609], ["Ta", 0.363, 0.5141, 0.6685], ["O", 0.3354, 0.0066, 0.9203], ["O", 0.5914, 0.6649, 0.8455], ["O", 0.079, 0.4646, 0.903], ["O", 0.7915, 0.3242, 0.8411], ["O", 0.8148, 0.1505, 0.6391], ["O", 0.1273, 0.7171, 0.7059], ["O", 0.0621, 0.0739, 0.7106], ["O", 0.3182, 0.8346, 0.8548], ["O", 0.1857, 0.3301, 0.641], ["Ta", 0.6707, 0.255, 0.7994], ["O", 0.269, 0.0417, 0.6856], ["O", 0.0128, 0.6398, 0.7763], ["O", 0.7845, 0.3785, 0.9193], ["O", 0.1529, 0.8178, 0.6405], ["Ta", 0.712, 0.4326, 0.7183], ["O", 0.0186, 0.8799, 0.7607], ["O", 0.679, 0.8414, 0.6416], ["O", 0.8592, 0.7008, 0.8287], ["O", 0.7532, 0.4697, 0.8017], ["Ta", 0.7673, 0.8189, 0.8301], ["Zr", 0.1637, 0.1553, 0.6702], ["O", 0.7519, 0.9493, 0.8554], ["Zr", 0.7303, 0.7278, 0.6745], ["Ta", 0.4838, 0.2949, 0.8659], ["O", 0.6608, 0.0252, 0.7424], ["Ta", 0.1784, 0.6457, 0.7923], ["O", 0.48, 0.2936, 0.9087], ["O", 0.937, 0.7868, 0.6925], ["O", 0.6499, 0.2908, 0.7542], ["O", 0.8382, 0.1932, 0.9627], ["Zr", 0.878, 0.0821, 0.7278], ["O", 0.5229, 0.0204, 0.6932], ["O", 0.9873, 0.5059, 0.6415], ["Ta", 0.1276, 0.9597, 0.9356], ["O", 0.3304, 0.1598, 0.6389], ["O", 0.2252, 0.7499, 0.9063], ["O", 0.1976, 0.4985, 0.6933], ["O", 0.6916, 0.523, 0.6864], ["O", 0.6099, 0.0714, 0.8302], ["O", 0.724, 0.5735, 0.7449], ["O", 0.0128, 0.0167, 0.6407], ["O", 0.4977, 0.0055, 0.6406], ["O", 0.649, 0.329, 0.9665], ["Ta", 0.4436, 0.5913, 0.8748], ["O", 0.1908, 0.2308, 0.7944], ["O", 0.8391, 0.6773, 0.6403], ["O", 0.0026, 0.4874, 0.9627], ["O", 0.8994, 0.4692, 0.7112], ["O", 0.6725, 0.4605, 0.8663], ["Zr", 0.5146, 0.6885, 0.939], ["O", 0.034, 0.3406, 0.7453], ["Ta", 0.099, 0.5158, 0.724], ["Zr", 0.5492, 0.1783, 0.9368], ["O", 0.4828, 0.7735, 0.897], ["O", 0.9425, 0.5978, 0.8813], ["O", 0.8897, 0.1951, 0.9018], ["O", 0.5126, 0.0181, 0.9644], ["O", 0.1675, 0.3269, 0.9633], ["Zr", 0.3098, 0.316, 0.9361], ["O", 0.3553, 0.6738, 0.9637], ["O", 0.5473, 0.2455, 0.7048], ["O", 0.2344, 0.6342, 0.7525], ["O", 0.824, 0.648, 0.9627], ["O", 0.5074, 0.2443, 0.8247], ["Zr", 0.7989, 0.1483, 0.8628], ["O", 0.1697, 0.4705, 0.7997], ["O", 0.1642, 0.8482, 0.9644], ["O", 0.3647, 0.4973, 0.9119], ["O", 0.3311, 0.339, 0.6864], ["Ta", 0.4031, 0.9248, 0.892], ["Zr", 0.0088, 0.6693, 0.6665], ["Ta", 0.0264, 0.272, 0.7939], ["O", 0.3442, 0.1741, 0.9638], ["Ta", 0.4661, 0.1372, 0.6666], ["O", 0.9481, 0.0843, 0.772], ["Zr", 0.8078, 0.6096, 0.9201], ["Ta", 0.0925, 0.0298, 0.7923], ["O", 0.8373, 0.2556, 0.7876], ["Zr", 0.8413, 0.6734, 0.7787], ["Ta", 0.9263, 0.3384, 0.9319]]}, "definitions": "The barrier for holes is the channel's valence edge less the insulator's, and that for electrons is the insulator's conduction edge less the channel's. By our own rule, the glass's valence edge passes over one filled level for every 20 anions, which in oxides usually puts it 0.2 to 0.7 eV under the highest, and with nitrogen can put it further. Its conduction edge passes over up to as many empty levels that are spread over fewer than ten atoms.", "run_times": ["r²SCAN and HSE06 on the channel's crystal (8 atoms): 8 s on 16 vCPUs (Intel Xeon).", "melt, quench and vibrations of the glass with PET-MAD, 6 runs (99 atoms): 1,758 to 2,033 s each on 4 vCPUs (AMD EPYC).", "r²SCAN relaxation of the glass in the DFT code, 6 runs (99 atoms): 160 to 727 s each on 16 vCPUs (AMD EPYC, Intel Xeon).", "levels of the glass in the DFT code, once with HSE06 and twice with dielectric-dependent PBE0, 6 runs (99 atoms): 276 to 419 s each on 16 vCPUs (AMD EPYC, Intel Xeon).", "melt and quench of the insulator on the channel with PET-MAD, 10 runs (279 atoms): 811 to 1,523 s each on 16 vCPUs (AMD EPYC).", "r²SCAN relaxation of the stack in the DFT code, 10 runs (375 atoms): 249 to 514 s each on 16 vCPUs (Intel Xeon)."]}